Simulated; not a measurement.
{"formula": "BaAgAuZn2", "space_group": "Imm2", "property": "electric field gradients and quadrupole couplings", "method": {"name": "r²SCAN", "program": "dft", "known_error": "These runs use's own PAW data, which differ from the ground state's."}, "notes": ["The gradients are for atoms at rest. Vzz is the tensor's principal value of largest size. A coupling is the size of eQVzz/h, for the isotope's tabulated quadrupole moment Q (Stone, IAEA, INDC(NDS)-0833, 2021). A site's number counts its element's sites in the structure's order.", "Spin–orbit coupling is left out, which can move the gradients at and beside Au. In our tests it moved some heavy elements' by next to nothing, and Bi's in Bi₂Se₃ by over half."], "caution": "Some of these results are doubtful; see the notes after them.", "structure": {"cell": {"a": 4.479, "b": 4.623, "c": 11.095}, "sites": [["Ba", "2a", 0, 0, 0], ["Ag", "2b", 0, 0.5, 0.2477], ["Au", "2a", 0, 0, 0.3913], ["Zn", "2a", 0, 0, 0.6283], ["Zn", "2b", 0, 0.5, 0.7499]], "relaxed_in": "r²SCAN", "starting_structure": "a calculated one from the Alexandria database"}, "values": {"sites": {"Ba": {"Vzz_1e21_V_per_m2": -2.46, "asymmetry": 0.75, "isotope": "137Ba", "quadrupole_coupling_size_MHz": 14.0, "highest_NQR_line_MHz": 7.64}, "Ag": {"Vzz_1e21_V_per_m2": 4.24, "asymmetry": 0.93}, "Au": {"Vzz_1e21_V_per_m2": -16.1, "asymmetry": 0.05, "Vzz_axis": "along c (towards a neighbouring Zn)", "isotope": "197Au", "quadrupole_coupling_size_MHz": 214, "highest_NQR_line_MHz": 107}, "Zn1": {"Vzz_1e21_V_per_m2": -2.83, "asymmetry": 0.18, "isotope": "67Zn", "quadrupole_coupling_size_MHz": 8.35, "highest_NQR_line_MHz": 2.49}, "Zn2": {"Vzz_1e21_V_per_m2": null}}}, "ground_state": {"method": "r²SCAN", "program": "dft", "energy_above_hull_meV_per_atom": 64, "magnetic_order": "none"}, "notes_on_the_results": {"notes": ["In 10²¹ V/m², Vzz comes out as +0.16 (asymmetry 0.93) at Zn2. That isn't given as a value, since it changes much with the k-points.", "By Löwdin's projections in the DFT code, Au's d orbitals hold 9.76 electrons, and dxy + dx²−y² − (dxz + dyz)/2 − dz² is −0.01, with z along the axis of Vzz. These counts move charge from anions to cations, so they compare only between sites with like neighbours, and to about 0.03 electron. A positive imbalance makes Vzz more positive, but uneven p orbitals, which aren't counted, often outweigh it.", "The gradient at Au is less sure than the known error says. Those of linear gold(I) were 11 to 38% too small, and those of square-planar gold(III) up to 1.9 mm/s off, most of all where the measured one is near zero.", "At Ba, Ag and Zn1, a coarser mesh of k-points may change the gradient by up to a quarter, or by 0.04 × 10²¹ V/m² where it is small.", "Where the asymmetry is near 1, Vzz's sign and axis say little."]}, "run_times": {"this_property": ["r²SCAN single point with electric field gradients (5 atoms, 3,600 k-points): 1.9 min on 4 vCPUs (Intel Xeon).", "r²SCAN single point with electric field gradients on a coarser k-mesh as a check (5 atoms, 1,600 k-points): 30 s on 4 vCPUs (Intel Xeon).", "r²SCAN single point (5 atoms, 864 k-points): 52 s on 4 vCPUs (AMD EPYC).", "Together these used 13 vCPU-minutes."]}}